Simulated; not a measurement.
{"formula": "GeO", "space_group": "P2_12_12_1", "property": "orbital make-up of the electronic states", "method": {"name": "r²SCAN, with Löwdin's projections of the states", "program": "our DFT code", "known_error": "In our tests on 61 crystals, our DFT code and VASP agreed within 0.05 eV on a centre and 1 point on a share nine times in ten, but another choice of orbitals often changes a share by 10 to 60% of itself, and typically moves a centre by 0.1 eV, or by 0.3 for an early metal's d and 0.7 for a metal's p."}, "notes": ["Our DFT code projects the states on free atoms' orbitals, made orthogonal by Löwdin's method, and our own script averages over energy, so counts and shares are approximate.", "A shell's centre is the mean energy of the middle 80% of its filled states, over all its element's atoms, and its marks are the means around their 10% and 90% points. Its count includes its share of the bonds, so a formally empty shell has one too.", "What a shell has below the lowest energy that is counted, as in the 2s bands of N, O and F, is left out, so its count can be short.", "Energies are from the valence-band top, and states are counted down to −12 eV, or −17 for Ge 4s. A shell may have gaps between its marks, so its centre is a mean and needn't be a level. Weight in a distant band can pull a mark far out, and the centre too.", "The shares of the highest filled and the lowest empty state are means over any states that are degenerate with them. Those within 0.3 eV can differ, since a flatter band nearby can outweigh that state.", "The rest of the states lies in shells that aren't named, such as most elements' outer s, or in no orbital, as between the atoms.", "The remaining notes are on the crystal's structure and ground state.", "The gap in r²SCAN is typically 20 to 30% too narrow, by our tests."], "caution": "The crystal's structure or ground state is in some doubt; see the notes after the results.", "values": {"filled_shells": {"Ge 4s": {"electrons_per_atom": 1.5, "centre_eV": -6.0, "lower_mark_eV": -10.2, "upper_mark_eV": -1.0}, "Ge 4p": {"electrons_per_atom": 1.4, "centre_eV": -4.32, "lower_mark_eV": -7.6, "upper_mark_eV": -1.2}, "O 2p": {"electrons_per_atom": 4.9, "centre_eV": -5.2, "lower_mark_eV": -9.2, "upper_mark_eV": -2.3}}, "shares_within_0.3_eV_of_the_valence_band_top_percent": {"Ge 4s": 40, "Ge 4p": 31, "O 2p": 26, "the rest": 2}, "shares_within_0.3_eV_of_the_conduction_band_bottom_percent": {"Ge 4p": 78, "O 2p": 7, "Ge 4s": 2, "the rest": 13}, "shares_of_the_highest_filled_state_percent": {"Ge 4s": 41, "Ge 4p": 30, "O 2p": 27, "the rest": 2}, "shares_of_the_lowest_empty_state_percent": {"Ge 4p": 79, "O 2p": 6, "Ge 4s": 2, "the rest": 13}}, "structure": {"cell": {"a": 4.622, "b": 5.033, "c": 10.605}, "sites": [["Ge", "4a", 0.1152, 0.0017, 0.4859], ["Ge", "4a", 0.2163, 0.7164, 0.7533], ["O", "4a", 0.013, 0.5307, 0.1889], ["O", "4a", 0.2127, 0.6589, 0.9364]], "relaxed_in": "r²SCAN", "starting_structure": "a calculated one from the Alexandria database"}, "ground_state": {"method": "r²SCAN", "program": "our DFT code", "energy_above_hull_meV_per_atom": 190, "magnetic_order": "none"}, "notes_on_the_results": {"notes": ["The remaining notes are on the crystal's structure and ground state.", "Another structure of this formula, one built by analogy with a form of PbO, in space group Pca2_1, whose strongest bonds, judged by their lengths, form layers, lies 47 meV per atom below the crystal."]}, "run_times": {"this_property": ["Our DFT code, r²SCAN single point with density of states (16 atoms, 90 k-points, 792-point k-mesh for the density of states): 47 s on 16 vCPUs (AMD EPYC)."]}}